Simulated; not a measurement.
{"formula": "Na2SrLaF8", "space_group": "I-4m2", "property": "band gap", "method": {"name": "HSE06, without phonons or spin–orbit coupling", "program": "dft", "known_error": "In our tests HSE06 and r²SCAN disagreed on which magnets are half-metals, as on Co₂MnSi and Co₂FeSi, and we have no test of one spin's gap against measurement."}, "notes": ["HSE06 exaggerates a metal's splitting of the spins, and can make a half-metal of one that really has no such gap, or no moments.", "The calculation keeps the crystal's symmetry, so it could miss a gap that needs orbitals or charges to order, or atoms to pair.", "The remaining notes are on the crystal's structure and ground state.", "r²SCAN can give a metal moments that are too large, or that the real one lacks, and can choose the wrong order."], "caution": "The crystal's structure or ground state is in some doubt; see the notes after the results.", "structure": {"cell": {"a": 5.596, "c": 11.547}, "sites": [["Na", "2a", 0, 0, 0], ["Na", "2c", 0, 0.5, 0.25], ["Sr", "2b", 0, 0, 0.5], ["La", "2d", 0, 0.5, 0.75], ["F", "16j", 0.2455, 0.251, 0.8725]], "relaxed_in": "r²SCAN", "starting_structure": "a calculated one from the Alexandria database"}, "values": {"band_gap_eV": 0.0, "gap_of_one_spin_eV": 9.47, "sizes_of_the_largest_moments_within_atomic_spheres_μB": {"F": 0.13}}, "ground_state": {"method": "r²SCAN", "program": "dft", "energy_above_hull_meV_per_atom": 94, "band_gap_eV": 0.0, "magnetic_order": "ferromagnetic", "kind_of_order_is_decided_in_this_method": false}, "notes_on_the_results": {"notes": ["It is a half-metal in HSE06: the majority spin has a gap of 9.47 eV, with the Fermi level about 0.7 eV above the gap's lower edge.", "In r²SCAN it is a half-metal too.", "The remaining notes are on the crystal's structure and ground state.", "The magnetic order is undecided, since a rougher run with opposed spins, which are slight within the atomic spheres, ended near or below parallel spins and wasn't followed up.", "The ground state's Fermi level lies about 0.2 eV below a gap of about 7.4 eV, with 1 hole between them for every 12 atoms. The crystal's carriers and moments are those of holes in its anions' p bands. A functional without exact exchange spreads such holes too far, and so can a hybrid on the same symmetric structure. A real crystal would probably trap them, on single anions or in bonds between two, and not be a magnetic metal."]}, "run_times": {"this_property": ["HSE06 single point with band energies (12 atoms, 75 k-points, bands at 10 k-points, spin-polarised): 1.9 min on 16 vCPUs (Intel Xeon)."]}}